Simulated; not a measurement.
{"formula": "Nb2AlC", "space_group": "P6_3/mmc", "property": "the optical frequencies, with the atoms that move in each", "method": {"name": "lattice dynamics at Γ, starting from the crystal as relaxed in SCAN", "program": "VASP 6.6.1", "run_in": "SCAN", "as_run": ["VASP calculated the vibrations at Γ from displacements in SCAN, for the relaxed crystal."], "in_general": "The harmonic frequencies at the zone centre of the primitive cell are calculated in the ground state's own method and magnetic order, for a metal or an insulator. They leave out the longitudinal shift, anharmonicity and the rest of the zone, so they can't show that a crystal is stable. Against 15 or more crystals' measurements, r²SCAN's and HSE06's highest frequency was typically 2 or 3% off, more if soft. Our DFT code gives the force constants, or VASP the forces on displaced atoms, from which our own scripts take them. The scripts impose the crystal's symmetry and the acoustic sum rule, and find the modes."}, "notes": ["VASP calculated the vibrations at Γ from displacements in SCAN, for the relaxed crystal."], "structure": {"cell": {"a": 3.101, "c": 13.89}, "sites": [["Nb", "4f", "1/3", "2/3", 0.5896], ["Al", "2c", "1/3", "2/3", 0.25], ["C", "2a", 0, 0, 0]], "relaxed_in": "SCAN", "starting_structure": "a calculated one from the Materials Project"}, "values": {"lowest_optical_vibration_at_Γ_in_cm⁻¹": 85, "highest_vibration_at_Γ_without_the_longitudinal_shift_in_cm⁻¹": 638}, "notes_on_the_results": {"notes": ["Optical vibrations at Γ in cm⁻¹, each with the element that has the largest share of its kinetic energy: 85 (×2, 94% Nb), 125 (94% Nb), 145 (×2, 52% Nb), 177 (×2, 100% Nb), 184 (×2, 88% Al), 195 (×2, 52% Al), 219 (81% Nb), 257 (100% Nb), 340 (81% Al), 352 (88% Al), 615 (94% C), 617 (94% C), 637 (×2, 94% C), 638 (×2, 94% C).", "Each element's frequency in cm⁻¹, if one of its atoms moved in every primitive cell, all in step, with the other atoms held, as a root mean square over sites and directions: Nb 190, Al 235 and C 613. That leaves out the forces between an atom and its own copies, the nearest 3.1 Å away, so an atom that moved alone could be far faster. The root mean square of all the frequencies at Γ, with the three acoustic ones as zero, is 354 cm⁻¹."]}, "run_times": {"this_calculation": ["VASP, SCAN forces in one displaced cell for Γ phonons, 8 runs (8 atoms, 1,024 k-points): 4.2 to 25 min each on 16 vCPUs (AMD EPYC), summing to 1.9 h."]}}